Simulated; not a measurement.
{"formula": "Mn3Sn", "space_group": "P6_3/mmc", "property": "relaxed structure and ground state", "method": {"name": "r²SCAN0", "program": "dft", "in_general": "The crystal is relaxed with density functional theory in a plane-wave PAW code, using r²SCAN0, a hybrid of r²SCAN with a quarter of exact exchange, with spin. DFT starts from a learned potential's guess (PET-MAD or PET-OMat) where that lies near the starting structure, and from the starting structure too where the guess goes far. A few collinear magnetic orders are tried wherever a moment survives, and the relaxation keeps the starting symmetry unless such an order lowers it. All this is at 0 K, for perfectly ordered crystals, without zero-point energy, spin–orbit coupling, a Hubbard U or long-range dispersion forces. Here r²SCAN relaxes each crystal first and searches its magnetic orders. r²SCAN0 then relaxes it again on a coarser k-mesh, and its energy is corrected to the usual mesh by the change that r²SCAN shows between the two. In HSE06, where we tested it, that leaves an error of about 2 meV per atom in an insulator, and up to 20 in a metal. Where both functionals give a crystal no moments and a gap of over 0.15 eV, and r²SCAN shows that the coarser mesh displaces its structure, that is corrected in the same way.", "caveats": ["In a magnetic alloy or element, r²SCAN0 has several states of the d orbitals, and one of lower symmetry may lie below this one. In our tests in HSE06 one did in four of eight such metals, by 0.04 to 0.21 eV per atom. Opposed spins can themselves lower the symmetry and reach such a state, so the difference between the two orders may be off by as much.", "Real crystals have a little extra Mn on the Sn sites. This is the ideal Mn₃Sn."]}, "notes": ["In a magnetic alloy or element, r²SCAN0 has several states of the d orbitals, and one of lower symmetry may lie below this one. In our tests in HSE06 one did in four of eight such metals, by 0.04 to 0.21 eV per atom. Opposed spins can themselves lower the symmetry and reach such a state, so the difference between the two orders may be off by as much.", "r²SCAN0 began from r²SCAN's result, and ran on a coarser k-mesh. Its energy is corrected to the usual mesh by the change that r²SCAN shows between the two, which in a metal leaves it uncertain by 5 to 20 meV per atom."], "structure": {"cell": {"a": 6.033, "c": 4.794}, "sites": [["Mn", "6h", 0.8362, 0.6724, 0.25], ["Sn", "2c", "1/3", "2/3", 0.25]], "relaxed_in": "r²SCAN0", "starting_structure": "a measured one from the Crystallography Open Database", "before_relaxation": {"space_group": "P6_3/mmc", "cell": {"a": 5.67, "c": 4.53}, "sites": [["Mn", "6h", 0.833, 0.666, 0.25], ["Sn", "2c", "1/3", "2/3", 0.25]]}}, "values": {"volume_Å3_per_atom": 18.89, "density_g_per_cm3": 6.23, "formation_energy_eV_per_atom": -0.058, "band_gap_eV": 0.0, "magnetic_order": "antiferromagnetic", "net_spin_moment_μB_per_formula_unit": 0.0, "largest_atomic_spin_moment_μB": 4.52}, "measured": ["Measured at an unlisted temperature: a = 5.670 Å and c = 4.530 Å (Transactions of the Metallurgical Society of AIME 242, 1661, 1968; COD 1522909). The relaxed volume is 19.8% larger. In the measured cell, the relaxed fractional coordinates put every atom within 0.04 Å of its measured place."], "notes_on_the_results": {"notes": ["Relaxed Mn₃Sn: space group P6_3/mmc, 8 atoms in the primitive cell, 18.89 Å³ per atom, 6.23 g/cm³", "Neighbours: Mn has 8 Mn (4 at 2.95, 2 at 2.96 and 2 at 3.07 Å) and 4 Sn (2 at 2.98 and 2 at 3.02 Å) [anticuboctahedron]. Sn has 12 Mn (6 at 2.98 and 6 at 3.02 Å) [anticuboctahedron].", "DFT ends in this structure both from the starting structure and from a learned potential's guess. Those two relaxations were in r²SCAN, from whose result r²SCAN0 went on.", "Formation energy: −0.058 eV per atom, from antiferromagnetic δ-Mn (space group Im-3m, not its usual form) and grey Sn (space group Fd-3m).", "Magnetism: undecided, since the lowest states are too close to rank with confidence. One has a net moment of 3.9 μB per formula unit, and the results here are for another, which is antiferromagnetic, with no net moment. That doubt is from r²SCAN's search. Spins are opposed in 2/3 of the Mn–Mn pairs at 2.95 Å and in 2/3 at 2.96 Å. The moments within atomic spheres, whose radii are about 0.4 of each atom's shortest bond and so grow with it, are Mn ±4.52 and ±4.43; Sn ±0.03 μB. r²SCAN searched the magnetic orders from 13 collinear starts, and its best with opposed spins was then relaxed in r²SCAN0, as were parallel spins. In r²SCAN0 it lies 50 meV per Mn below them, give or take 27 on these k-meshes. In r²SCAN itself, the best order with opposed spins lies 32 meV per Mn below parallel spins.", "This order strains the crystal by up to 1.3% and shifts atoms by up to 0.06 Å, which is averaged out in the structure above.", "r²SCAN had relaxed the crystal to 16.61 Å³ per atom.", "Band gap (r²SCAN0): none, so it is a metal."]}, "run_times": {"this_calculation": ["r²SCAN single point, 14 runs (spin-polarised): from 27 s (8 atoms, 6×6×6 k-mesh) to 3.3 min (8 atoms, 150 k-points) on 4 vCPUs, summing to 19 min.", "r²SCAN single point, 11 runs (spin-polarised): from 16 s (16 atoms, 144 k-points, light settings) to 1.8 min (8 atoms, 1,100 k-points) on 16 vCPUs, summing to 7.8 min.", "r²SCAN relaxation, 5 runs (spin-polarised): from 29 s (8 atoms, 392 k-points, 4 steps) to 4.1 min (16 atoms, 150 k-points, 6 steps) on 16 vCPUs, summing to 9.1 min.", "r²SCAN relaxation (8 atoms, 150 k-points, spin-polarised, 4 steps): 1.7 min on 4 vCPUs (Intel Xeon).", "r²SCAN0 single point, 2 runs (16 atoms, 108 k-points, spin-polarised): 11 to 13 min each on 32 vCPUs (AMD EPYC).", "r²SCAN0 single point, 2 runs (8 atoms, 6×6×6 k-mesh, spin-polarised): 4.7 to 9.8 min each on 16 vCPUs (Intel Xeon).", "r²SCAN0 relaxation, 2 runs (16 atoms, spin-polarised): 18 min (64 k-points, 4 steps) and 34 min (108 k-points, 6 steps) on 32 vCPUs.", "r²SCAN0 relaxation (8 atoms, 6×6×6 k-mesh, spin-polarised, 4 steps): 7.7 min on 16 vCPUs (AMD EPYC).", "Together these used 52 vCPU-hours."]}}